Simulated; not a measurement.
{"subject": "A step of wet etching: the Si–C bond of Si(OH)₃–CH₂CH₂SiH₃, attacked in water by water, with 3 further water molecules", "context": "The cluster is a free molecule that stands for one site of SiC or SiCO, with no lattice to hold it. The etchant is met in rinses and every aqueous bath. Clusters and etchants are crossed systematically, so this needn't be a workable etch, and one step's rate isn't a film's etch rate.", "cluster_smiles": "O[Si:1](O)(O)[CH2:2]C[SiH3]", "etchant_smiles": "[OH2:3]", "numbered_atoms": "1 is the centre, 2 leaves it, and 3 or an atom like it attacks. Protons on N, O, S and halogens are free to move, so the names are of the starting forms.", "total_charge": 0, "method": {"search": "A learned potential (OrbMol-v2), with a correction for the solvent that we fitted to DFT, searched at random for the complexes, intermediates and saddles, with protons passing directly or by way of the other molecules. It kept only paths on which the named etchant breaks the named bond, though a water may bind the centre too, and which leave the cluster's other bonds whole. So an attack by another of the molecules, on another bond or on a capping group may be faster. Most of that search ran on a quicker network that we taught to copy the potential, which then refined the lowest. All structures are closed shells, so no path by way of radicals, or of the solid's own electrons and holes, was searched.", "structures_and_vibrations": "B3LYP-D4 in PySCF, in a C-PCM continuum of water with SMD's radii (but at least 2 Å for metals), then converged the lowest candidates, followed each saddle downhill to both its ends by relaxations in short steps, and gave the vibrations, by differences of its forces. Its basis is def2-SVP on H to F, and def2-TZVP on heavier atoms without the main groups' f functions, with diffuse functions on N, chalcogens and halogens. Every structure, vibration and energy here is from DFT or beyond. ", "energies": "Final energies are single points by PySCF, in the def2-TZVPD basis with density fitting, in SMD's continuum of water at 25 °C, with SMD18's radii for Br and I and at least 2 Å for each metal. Elements past Kr have def2's scalar-relativistic core potentials, and there is no other relativity, no spin–orbit coupling and no counterpoise correction. The second continuum is C-PCM, with 1.2 times the van der Waals radii (1.32 Å for H, and at least 2.4 Å for metals) and no surface tensions. The values in a vacuum are on the same structures. There most ions with two or more negative charges don't bind their last electrons, which only the basis holds in. CCSD(T) is a composite estimate of its basis limit in a vacuum, with ωB97M-V's solvation energy added: Hartree–Fock in quadruple zeta, MP2's correlation extrapolated from triple and quadruple zeta (both by PySCF), and Psi4's DLPNO-CCSD(T) less its local MP2 in triple zeta, with its normal cut-offs, but for a tight one on pairs and looser ones on triples. The bases are jun-cc-pV(n+d)Z for H, B to F and Al to Cl, cc-pwCVnZ for the d block, and aug-cc-pwCVnZ less its highest diffuse shell for the heavier p block, with core potentials from Cu on. The d block's outer cores and the heavier p block's d shells are correlated, and other cores are frozen. On 14 small reactions of ours, the local approximation was 0.014 eV (0.6% of their mean size) from canonical CCSD(T) on average, and at most 0.04 eV (3%), and bound every complex a little too weakly.", "charges_and_bond_orders": "Charges, Wiberg's bond orders (both in intrinsic atomic orbitals) and frontier levels are ωB97M-V's in SMD. Atoms are numbered by their lines in that point's own structure, and angles are in degrees.", "free_energies": "A free energy adds to each method's energy the zero-point and thermal terms of a rigid rotor and harmonic oscillator, with Grimme's free-rotor entropy for soft modes, at 1 mol/L. Each state is the lowest arrangement that was found for it, with no symmetry number or entropy of conformers, so values are for one bond. Changes of conformer and of hydrogen bonds, the moves of protons away from an intermediate's centre or within the reactants' and products' complexes, and a metal's uptake of water are all taken to be fast.", "barriers_and_rates": "The barrier is the largest rise in free energy along the path, from the separate reactants, their complex, or any intermediate that is reached before that rise's top. B3LYP-D4, with estimated thermal terms, judges which minima off the path are so reached. But where such a minimum seemed deep enough to raise the barrier, and its way in lay within about 30 kJ/mol of that top, ωB97M-V at 25 °C settles it for all methods. Every method's barrier is along the path that is lowest by ωB97M-V, which needn't be its own lowest. Rates are Eyring's, with no tunnelling or recrossing. The continuum is that of pure water at 25 °C at every temperature, which is a rough stand-in for a hot or concentrated bath, and its own entropy is counted in the energy. Bringing molecules together costs a gas's entropy here, so a barrier from the separate reactants probably grows too fast with temperature, by roughly 15 kJ/mol in 100 K, and these rates give no reliable activation energy."}, "known_errors": "These calculations missed their check against measurements, in every method. On 31 measured rates of molecules in water, ωB97M-V's barriers are 13 kJ/mol (17%) off on average, which is over a hundredfold in rate. It orders 49 of 53 clearly different pairs of molecules' rates rightly, but its differences are about as far off as the measured ones are large. Against 19 etch rates of Si, Ge and their compounds, each taken as one site's barrier, it's 27 kJ/mol (30%) off, and orders only 16 of 21 clear pairs rightly, so it doesn't predict selectivities. Its 22 activation energies are 30 kJ/mol (51%) too low on average. No molecule tested an oxidation, fluoride's attack on Si, or any bond of Si or Ge but Si–O, and nothing tested HfO₂, ZrO₂, a low-k film or any III–V compound but AlN. In our own tests, three new searches in place of the one, with an earlier and less thorough way of following them up, moved 102 barriers by 4 kJ/mol (6%) on average, 13 of them by over 10, and by at most 26. Converging and vibrating the structures again in a triple-zeta basis on every atom moved 21 smaller cases' barriers by 1.2 kJ/mol (1.4%) on average, and by at most 4. The forces leave out the grid's response. Adding it, on a finer grid, moved 34 structures' free energies by 0.3 kJ/mol on average (0.4% of a typical barrier), and by at most 3.", "separate_reactants": {"about": "The zero of every level is the cluster alone at 1 mol/L, and the etchant together with its waters at 13.8 mol/L, which is pure water's 55.3 shared among such clusters, each in the continuum.", "cluster": {"centre": "Si2", "centre's_charge": 1.86, "centre's_neighbours": [{"atoms": "Si2–C5", "group": "CH₂(C), which leaves", "length_ang": 1.851, "bond_order": 0.76, "charge": -0.75}, {"atoms": "Si2–O1", "group": "OH", "length_ang": 1.649, "bond_order": 0.75, "charge": -0.91, "hydrogen_bonds_accepted": 0, "angle_from_the_leaving_atom": 113}, {"atoms": "Si2–O3", "group": "OH", "length_ang": 1.65, "bond_order": 0.74, "charge": -0.92, "hydrogen_bonds_accepted": 0, "angle_from_the_leaving_atom": 114}, {"atoms": "Si2–O4", "group": "OH", "length_ang": 1.65, "bond_order": 0.75, "charge": -0.92, "hydrogen_bonds_accepted": 0, "angle_from_the_leaving_atom": 106}], "highest_filled_eV": -9.964, "lowest_empty_eV": 0.711}, "etchant_with_its_waters": {"molecules": "4 H₂O", "highest_filled_eV": -11.552}}, "mechanism": "direct: no adduct of the new group was found to lie on the path", "lowest_path_found": [{"point": "the reactants' complex", "molecules": "Si₂C₂H₁₀O₃ + 4 H₂O", "free_energy_at_25_C_kJ_per_mol": {"ωB97M-V": 15.7, "PBE0-D3(BJ)": 12.2, "r²SCAN-D4": 10.8, "LC-ωPBE-D3(BJ)": 18.9, "ωB97M-V in C-PCM": 13.4}, "energy_without_thermal_terms_by_ωB97M-V_kJ_per_mol": -39.5, "centre": "Si2", "centre's_charge": 1.83, "centre's_neighbours": [{"atoms": "Si2–C5", "group": "CH₂(C), which leaves", "length_ang": 1.85, "bond_order": 0.78, "charge": -0.73}, {"atoms": "Si2–O1", "group": "OH", "length_ang": 1.64, "bond_order": 0.78, "charge": -0.94, "hydrogen_bonds_accepted": 0, "angle_from_the_leaving_atom": 109}, {"atoms": "Si2–O3", "group": "OH", "length_ang": 1.639, "bond_order": 0.78, "charge": -0.94, "hydrogen_bonds_accepted": 0, "angle_from_the_leaving_atom": 110}, {"atoms": "Si2–O4", "group": "OH", "length_ang": 1.674, "bond_order": 0.69, "charge": -0.89, "hydrogen_bonds_accepted": 1, "angle_from_the_leaving_atom": 112}]}, {"point": "saddle 1", "what": "Between the two ends of its descents, Si2–O10 forms, Si2–C5 breaks, H23 moves from O9 to O8, H24 moves from O10 to O9, H25 moves from O8 to O11 and H29 moves from O11 to C5.", "unstable_mode_per_cm": "1287i", "that_mode_mostly_changes": ["O11–H29", "C5–H29"], "free_energy_at_25_C_kJ_per_mol": {"ωB97M-V": 200.6, "PBE0-D3(BJ)": 197.2, "r²SCAN-D4": 181.5, "LC-ωPBE-D3(BJ)": 202.4, "ωB97M-V in C-PCM": 207.4}, "energy_without_thermal_terms_by_ωB97M-V_kJ_per_mol": 149.6, "centre": "Si2", "centre's_charge": 1.82, "centre's_neighbours": [{"atoms": "Si2–C5", "group": "CH₂(C), which leaves", "length_ang": 2.211, "bond_order": 0.38, "charge": -0.72}, {"atoms": "Si2–O1", "group": "OH", "length_ang": 1.682, "bond_order": 0.69, "charge": -0.92, "hydrogen_bonds_accepted": 0, "angle_from_the_leaving_atom": 89}, {"atoms": "Si2–O3", "group": "OH", "length_ang": 1.677, "bond_order": 0.71, "charge": -0.91, "hydrogen_bonds_accepted": 0, "angle_from_the_leaving_atom": 89}, {"atoms": "Si2–O4", "group": "OH", "length_ang": 1.681, "bond_order": 0.69, "charge": -0.92, "hydrogen_bonds_accepted": 0, "angle_from_the_leaving_atom": 85}, {"atoms": "Si2–O10", "group": "OH", "length_ang": 1.759, "bond_order": 0.57, "charge": -0.9, "hydrogen_bonds_accepted": 1, "angle_from_the_leaving_atom": 175}], "other_changing_bonds": [{"atoms": "C5–H29", "length_ang": 1.455, "bond_order": 0.33}, {"atoms": "O8–H25", "length_ang": 1.56, "bond_order": 0.18}, {"atoms": "O11–H25", "length_ang": 1.023, "bond_order": 0.66}, {"atoms": "O11–H29", "length_ang": 1.202, "bond_order": 0.44}]}, {"point": "the products' complex", "molecules": "SiH₄O₄ + SiC₂H₈ + 3 H₂O", "free_energy_at_25_C_kJ_per_mol": {"ωB97M-V": -79.3, "PBE0-D3(BJ)": -74.6, "r²SCAN-D4": -84.8, "LC-ωPBE-D3(BJ)": -73.9, "ωB97M-V in C-PCM": -78.6}, "energy_without_thermal_terms_by_ωB97M-V_kJ_per_mol": -132.0, "centre": "Si2", "centre's_charge": 1.94, "centre's_neighbours": [{"atoms": "Si2–C5", "group": "CH₃(C), which leaves", "length_ang": 4.772, "bond_order": 0, "charge": -0.47}, {"atoms": "Si2–O1", "group": "OH", "length_ang": 1.628, "bond_order": 0.76, "charge": -0.93, "hydrogen_bonds_accepted": 0}, {"atoms": "Si2–O3", "group": "OH", "length_ang": 1.635, "bond_order": 0.75, "charge": -0.91, "hydrogen_bonds_accepted": 0}, {"atoms": "Si2–O4", "group": "OH", "length_ang": 1.628, "bond_order": 0.77, "charge": -0.94, "hydrogen_bonds_accepted": 0}, {"atoms": "Si2–O10", "group": "OH", "length_ang": 1.653, "bond_order": 0.71, "charge": -0.89, "hydrogen_bonds_accepted": 1}]}], "barrier": {"at_25_C_kJ_per_mol": {"ωB97M-V": 200.6, "PBE0-D3(BJ)": 197.2, "r²SCAN-D4": 181.5, "LC-ωPBE-D3(BJ)": 202.4, "ωB97M-V in C-PCM": 207.4}, "range_over_the_methods_kJ_per_mol": 25.9, "that_range_as_percent_of_ωB97M-V's_barrier": 13, "by_ωB97M-V_it_runs": "from the separate reactants to saddle 1", "its_parts_by_ωB97M-V_kJ_per_mol": {"energy_in_a_vacuum": 152.6, "the_continuum": -2.9, "zero_point_energy": 1.3, "thermal_enthalpy": -4.4, "minus_T_times_entropy": 54.1}, "the_same_rise_by_the_structures'_B3LYP-D4_kJ_per_mol": 218.5}, "rates": [{"celsius": 25, "barrier_by_ωB97M-V_kJ_per_mol": 200.6, "log10_of_the_rate_per_second_in_pure_water": {"ωB97M-V": -22.3, "PBE0-D3(BJ)": -21.8, "r²SCAN-D4": -19.0, "LC-ωPBE-D3(BJ)": -22.7, "ωB97M-V in C-PCM": -23.6}}, {"celsius": 80, "barrier_by_ωB97M-V_kJ_per_mol": 210.8, "log10_of_the_rate_per_second_in_pure_water": {"ωB97M-V": -18.3, "PBE0-D3(BJ)": -17.8, "r²SCAN-D4": -15.5, "LC-ωPBE-D3(BJ)": -18.6, "ωB97M-V in C-PCM": -19.3}}, {"celsius": 160, "barrier_by_ωB97M-V_kJ_per_mol": 225.8, "log10_of_the_rate_per_second_in_pure_water": {"ωB97M-V": -14.3, "PBE0-D3(BJ)": -13.9, "r²SCAN-D4": -12.0, "LC-ωPBE-D3(BJ)": -14.5, "ωB97M-V in C-PCM": -15.1}}], "another_path": {"mechanism": "dissociative: the bond breaks before the new group binds", "points": ["the reactants' complex", {"point": "saddle 2", "what": "Between the two ends of its descents, Si2–C5 breaks, H22 moves from O8 to C5, H23 moves from O10 to O8 and H27 moves from O1 to O10.", "unstable_mode_per_cm": "1158i", "that_mode_mostly_changes": ["O8–H22", "C5–H22"], "free_energy_at_25_C_kJ_per_mol": {"ωB97M-V": 211.4, "PBE0-D3(BJ)": 196.3, "r²SCAN-D4": 183.8, "LC-ωPBE-D3(BJ)": 208.2, "ωB97M-V in C-PCM": 219.2}, "energy_without_thermal_terms_by_ωB97M-V_kJ_per_mol": 167.1, "centre": "Si2", "centre's_charge": 1.84, "centre's_neighbours": [{"atoms": "Si2–C5", "group": "CH₃(C), which leaves", "length_ang": 2.048, "bond_order": 0.41, "charge": -0.72}, {"atoms": "Si2–O1", "group": "O", "length_ang": 1.573, "bond_order": 1.02, "charge": -1.07, "hydrogen_bonds_accepted": 2, "angle_from_the_leaving_atom": 108}, {"atoms": "Si2–O3", "group": "OH", "length_ang": 1.631, "bond_order": 0.78, "charge": -0.93, "hydrogen_bonds_accepted": 0, "angle_from_the_leaving_atom": 101}, {"atoms": "Si2–O4", "group": "OH", "length_ang": 1.645, "bond_order": 0.74, "charge": -0.91, "hydrogen_bonds_accepted": 0, "angle_from_the_leaving_atom": 107}], "other_changing_bonds": [{"atoms": "C5–H22", "length_ang": 1.323, "bond_order": 0.46}, {"atoms": "O8–H22", "length_ang": 1.358, "bond_order": 0.3}]}, {"point": "intermediate 1", "what": "an intermediate with the bond broken and nothing in its place", "molecules": "SiH₂O₃ + SiC₂H₈ + 4 H₂O", "free_energy_at_25_C_kJ_per_mol": {"ωB97M-V": 108.9, "PBE0-D3(BJ)": 99.6, "r²SCAN-D4": 87.6, "LC-ωPBE-D3(BJ)": 113.6, "ωB97M-V in C-PCM": 109.0}, "energy_without_thermal_terms_by_ωB97M-V_kJ_per_mol": 54.4, "centre": "Si2", "centre's_charge": 1.85, "centre's_neighbours": [{"atoms": "Si2–C5", "group": "CH₃(C), which leaves", "length_ang": 4.273, "bond_order": 0, "charge": -0.47}, {"atoms": "Si2–O1", "group": "O", "length_ang": 1.553, "bond_order": 1.09, "charge": -1.05, "hydrogen_bonds_accepted": 2, "angle_from_the_leaving_atom": 74}, {"atoms": "Si2–O3", "group": "OH", "length_ang": 1.605, "bond_order": 0.84, "charge": -0.92, "hydrogen_bonds_accepted": 0, "angle_from_the_leaving_atom": 140}, {"atoms": "Si2–O4", "group": "OH", "length_ang": 1.604, "bond_order": 0.85, "charge": -0.92, "hydrogen_bonds_accepted": 0, "angle_from_the_leaving_atom": 82}]}, {"point": "saddle 3", "what": "Between the two ends of its descents, Si2–O9 forms.", "unstable_mode_per_cm": "73i", "that_mode_mostly_changes": ["Si2–O9"], "free_energy_at_25_C_kJ_per_mol": {"ωB97M-V": 125.3, "PBE0-D3(BJ)": 121.1, "r²SCAN-D4": 107.4, "LC-ωPBE-D3(BJ)": 132.2, "ωB97M-V in C-PCM": 130.3}, "energy_without_thermal_terms_by_ωB97M-V_kJ_per_mol": 77.8, "centre": "Si2", "centre's_charge": 1.84, "centre's_neighbours": [{"atoms": "Si2–C5", "group": "CH₃(C), which leaves", "length_ang": 4.082, "bond_order": 0, "charge": -0.47}, {"atoms": "Si2–O1", "group": "O", "length_ang": 1.543, "bond_order": 1.17, "charge": -1.07, "hydrogen_bonds_accepted": 1, "angle_from_the_leaving_atom": 73}, {"atoms": "Si2–O3", "group": "OH", "length_ang": 1.598, "bond_order": 0.84, "charge": -0.92, "hydrogen_bonds_accepted": 0, "angle_from_the_leaving_atom": 81}, {"atoms": "Si2–O4", "group": "OH", "length_ang": 1.624, "bond_order": 0.79, "charge": -0.89, "hydrogen_bonds_accepted": 0, "angle_from_the_leaving_atom": 144}, {"atoms": "Si2–O9", "group": "OH₂", "length_ang": 3.312, "bond_order": 0, "charge": -0.76, "hydrogen_bonds_accepted": 1, "angle_from_the_leaving_atom": 121}], "other_imaginary_modes_counted_as_real_per_cm": ["29i"]}, "the products' complex"], "barrier_at_25_C_kJ_per_mol": {"ωB97M-V": 211.4, "PBE0-D3(BJ)": 196.3, "r²SCAN-D4": 183.8, "LC-ωPBE-D3(BJ)": 208.2, "ωB97M-V in C-PCM": 219.2}}, "net_reaction": {"about": "That bond's reaction with the neutral reagent, between separate molecules in the continuum with no explicit water, each at 1 mol/L but for water, which is pure. Against eight measured equilibria, ωB97M-V's net reactions are 28 kJ/mol (109%) too favourable for the four in which HF replaces a borate's OH, and 6 (47%) off on average for the rest.", "smiles": "O + O[Si](O)(O)CC[SiH3] >> CC[SiH3] + O[Si](O)(O)O", "free_energy_at_25_C_kJ_per_mol": {"ωB97M-V": -108.4, "PBE0-D3(BJ)": -102.7, "r²SCAN-D4": -112.9, "LC-ωPBE-D3(BJ)": -102.7, "CCSD(T)": -109.0, "ωB97M-V in C-PCM": -114.7}, "energy_without_thermal_terms_by_ωB97M-V_kJ_per_mol": -95.1}, "other_saddles_or_held_points": {"about": "These are the structures' own B3LYP-D4 energies, with no thermal terms, above the reactants' complex. None is on the paths above.", "list": [{"between": ["the reactants' complex", "an adduct"], "is_a_saddle": true, "energy_kJ_per_mol": 75.1, "changing_bonds_ang": ["Si–O 2.29"]}, {"between": ["the reactants' complex", "an adduct"], "is_a_saddle": true, "energy_kJ_per_mol": 111.7, "changing_bonds_ang": ["Si–O 1.83", "O–H 1.21", "O–H 1.21", "O–H 1.06", "O–H 1.43"]}, {"between": ["the products' complex", "an adduct"], "is_a_saddle": true, "energy_kJ_per_mol": 219.3, "changing_bonds_ang": ["Si–C 2.25", "C–H 1.44", "O–H 1.20"]}]}, "starts_in_the_search": 8281, "series": ["Si(OH)₃ bound to a bridging C, in which what changes is the group that leaves", "Si(OH)₃–CH₂CH₂SiH₃ with each etchant"], "structures_ang": {"the separate cluster": ["O -1.854 1.642 1.897", "Si -0.856 1.400 0.607", "O 0.334 2.491 0.941", "O -1.606 1.749 -0.821", "C -0.248 -0.343 0.462", "C 0.759 -0.572 -0.691", "Si 1.381 -2.340 -0.791", "H -2.669 1.120 1.948", "H 1.064 2.581 0.310", "H -1.974 2.636 -0.953", "H -1.127 -1.002 0.342", "H 0.203 -0.617 1.432", "H 1.636 0.091 -0.582", "H 0.302 -0.316 -1.662", "H 0.245 -3.281 -0.992", "H 2.072 -2.723 0.470", "H 2.336 -2.516 -1.918"], "the reactants' complex": ["O 1.034 0.741 -0.679", "Si -0.102 -0.394 -0.342", "O -1.544 0.264 0.076", "O 0.371 -1.272 1.001", "C -0.320 -1.482 -1.823", "C -0.759 -0.737 -3.106", "Si -0.969 -1.867 -4.589", "O 1.235 2.682 1.187", "O 0.135 -0.038 3.451", "O 2.474 1.430 3.343", "O -1.288 1.944 2.213", "H 1.166 1.473 -0.016", "H -1.563 0.907 0.828", "H 1.250 -1.683 0.977", "H -1.053 -2.265 -1.559", "H 0.634 -2.013 -1.993", "H -0.024 0.042 -3.373", "H -1.714 -0.209 -2.941", "H 0.308 -2.565 -4.900", "H -1.389 -1.106 -5.797", "H -1.999 -2.907 -4.315", "H 3.207 0.843 3.102", "H 1.774 2.292 1.916", "H -0.147 -0.630 4.165", "H 0.187 -0.593 2.636", "H 0.319 2.641 1.535", "H 1.703 0.832 3.481", "H -0.906 1.289 2.845", "H -2.019 2.381 2.675"], "saddle 1": ["O -0.525 -1.023 -0.844", "Si -1.078 0.467 -0.295", "O -1.255 1.625 -1.495", "O -1.243 0.860 1.331", "C 1.021 1.113 -0.035", "C 1.941 0.825 -1.240", "Si 3.314 2.083 -1.457", "O -0.786 -2.703 2.021", "O -3.292 -2.058 1.227", "O -2.781 0.037 -0.375", "O 1.115 -1.072 1.404", "H -1.241 -1.646 -1.038", "H -0.467 2.098 -1.791", "H -2.158 0.798 1.644", "H 0.612 2.135 -0.075", "H 1.644 1.227 0.875", "H 2.401 -0.173 -1.136", "H 1.368 0.784 -2.182", "H 2.748 3.445 -1.663", "H 4.185 1.770 -2.624", "H 4.176 2.136 -0.243", "H -0.585 -3.576 1.649", "H -1.706 -2.488 1.707", "H -3.178 -1.306 0.584", "H 0.323 -1.688 1.606", "H -3.710 -2.769 0.719", "H -3.134 -0.049 -1.271", "H 1.442 -0.745 2.259", "H 0.849 -0.107 0.738"], "the products' complex": ["O -0.844 -0.640 -1.332", "Si -1.742 0.599 -0.776", "O -1.974 1.692 -1.969", "O -1.087 1.354 0.508", "C 2.617 1.508 0.941", "C 2.460 0.453 -0.164", "Si 2.228 1.170 -1.881", "O -0.480 -2.424 0.689", "O -3.188 -2.577 0.790", "O -3.225 -0.034 -0.415", "O -0.127 -0.297 2.404", "H -0.595 -1.344 -0.682", "H -1.218 2.230 -2.248", "H -0.710 0.793 1.241", "H 1.730 2.159 1.004", "H 3.490 2.157 0.762", "H 3.347 -0.205 -0.197", "H 1.600 -0.202 0.047", "H 1.037 2.059 -1.947", "H 2.066 0.100 -2.900", "H 3.409 1.992 -2.268", "H 0.010 -3.259 0.648", "H -0.137 -1.138 1.890", "H -3.603 -3.228 0.205", "H -1.440 -2.659 0.772", "H -3.310 -1.713 0.337", "H -3.872 0.536 0.029", "H 0.809 -0.121 2.585", "H 2.753 1.038 1.929"], "saddle 2": ["O -1.185 1.293 -0.948", "Si -1.155 0.090 0.064", "O -1.350 0.404 1.653", "O -2.211 -1.149 -0.169", "C 0.731 -0.707 0.063", "C 0.837 -1.981 0.919", "Si 2.469 -2.153 1.835", "O -0.014 -1.424 -2.381", "O 0.030 2.592 2.425", "O -1.127 0.671 -3.482", "O -0.051 3.548 -0.132", "H -0.680 4.271 -0.271", "H -0.865 1.195 2.016", "H -2.418 -1.409 -1.078", "H 0.957 0.217 0.629", "H 1.578 -0.634 -0.649", "H 0.703 -2.867 0.275", "H 0.027 -2.023 1.665", "H 2.496 -3.409 2.629", "H 2.667 -1.003 2.757", "H 3.604 -2.173 0.874", "H 0.205 -0.961 -1.124", "H -0.475 -0.710 -2.929", "H 0.020 3.069 1.555", "H -0.448 3.168 3.040", "H -2.030 0.551 -3.813", "H -1.224 1.014 -2.537", "H -0.585 -2.210 -2.395", "H -0.506 2.729 -0.491"], "intermediate 1": ["O 0.641 0.759 -0.947", "Si 1.637 0.262 0.137", "O 2.505 1.268 1.037", "O 2.398 -1.146 0.036", "C -1.791 -2.269 0.452", "C -2.058 -0.766 0.624", "Si -0.921 0.078 1.825", "O 1.395 -2.879 -1.659", "O 1.610 3.732 1.157", "O -0.317 -1.039 -2.699", "O -0.198 3.306 -0.833", "H -1.122 3.301 -0.540", "H 2.189 2.224 1.124", "H 2.028 -1.851 -0.588", "H -0.780 -2.454 0.057", "H -1.881 -2.810 1.407", "H -3.085 -0.590 0.995", "H -1.983 -0.237 -0.340", "H -0.963 1.554 1.824", "H 0.530 -0.274 1.438", "H -0.965 -0.466 3.202", "H -2.509 -2.715 -0.254", "H 0.725 -2.309 -2.120", "H 1.163 3.911 1.999", "H 0.885 3.694 0.477", "H 0.011 -0.318 -2.094", "H -0.077 -0.751 -3.592", "H 0.879 -3.564 -1.206", "H 0.054 2.345 -0.916"], "saddle 3": ["O -1.282 -0.903 0.450", "Si -0.825 0.179 1.451", "O 0.662 0.709 1.702", "O -1.641 0.487 2.820", "C 0.018 1.596 -2.283", "C -1.488 1.336 -2.134", "Si -2.244 2.027 -0.584", "O 2.191 -2.505 0.235", "O 0.931 -2.316 2.741", "O 0.092 -2.051 -1.503", "O 2.697 0.139 0.193", "H 1.454 -2.437 -0.420", "H -0.443 -1.578 -0.804", "H -2.559 0.181 2.889", "H 0.594 1.089 -1.493", "H 0.255 2.671 -2.229", "H -1.706 0.257 -2.169", "H -2.047 1.793 -2.972", "H -1.338 1.692 0.613", "H -3.567 1.478 -0.219", "H -2.238 3.507 -0.514", "H 0.381 -1.351 -2.108", "H 1.747 -2.522 1.112", "H 0.977 -3.088 3.326", "H 1.390 -1.614 3.228", "H 1.442 0.508 1.087", "H 0.386 1.222 -3.251", "H 3.526 0.347 0.650", "H 2.636 -0.856 0.187"]}, "run_times": ["search by a learned potential (OrbMol-v2) plus a model of solvation (29 atoms): 780 s on 32 vCPUs (Intel Xeon).", "convergence of saddles, with the descents to their ends, by B3LYP-D4 in C-PCM water, in PySCF, 7 runs (29 atoms): 371 to 1,307 s each on 8 vCPUs (AMD EPYC).", "relaxation of the lowest candidates by B3LYP-D4 in C-PCM water, in PySCF, 3 runs (29 atoms): 327 to 448 s each on 8 vCPUs (AMD EPYC).", "vibrations by B3LYP-D4 in C-PCM water, in PySCF, 7 runs (17 to 29 atoms): 148 to 1,156 s each on 16 vCPUs (AMD EPYC, Intel Xeon).", "def2-TZVPD single points in PySCF, in four functionals in SMD water, and in ωB97M-V also in C-PCM and a vacuum, 13 runs (3 to 29 atoms): 18 to 1,501 s each on 4 vCPUs (AMD EPYC, Intel Xeon).", "search by a learned potential (OrbMol-v2) plus a model of solvation, 3 runs (11 to 17 atoms): 21 to 287 s each on 16 vCPUs (AMD EPYC).", "relaxation of the lowest candidates by B3LYP-D4 in C-PCM water, in PySCF, 5 runs (3 to 17 atoms): 15 to 257 s each on 4 vCPUs (AMD EPYC).", "vibrations by B3LYP-D4 in C-PCM water, in PySCF, 4 runs (3 to 12 atoms): 7 to 235 s each on 4 vCPUs (AMD EPYC, Intel Xeon).", "search by a learned potential (OrbMol-v2) plus a model of solvation, 2 runs (3 to 9 atoms): 10 to 208 s each on 4 vCPUs (AMD EPYC)."]}